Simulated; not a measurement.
{"material": "RuB₂ on CdSe(0001)", "family": "metallic compounds on III–V and II–VI semiconductors", "design": {"semiconductor": "CdSe", "face": "(0001)", "contact": "RuB2"}, "name": "RuB₂ on CdSe(0001)", "semiconductor": "CdSe", "semiconductor_face": "(0001)", "contact": "RuB2", "contact_structure": "relaxed from COD 1510818", "contact_space_group": "Pmmn", "spin": "none, so any magnetic order is left out", "terminating_element": null, "segregated_element": null, "method": "Periodic cells of alternating semiconductor and contact, each with two interfaces and its own orientation of the contact, which takes the strain. The learned potential PET-MAD chose each cell's endings and arrangement. Our DFT code then relaxed all but the semiconductor's middle in r²SCAN (PAW, 480 eV). A barrier joins r²SCAN's Fermi level to the bulk's HSE06 band edges through the electrostatic potential in that middle, with spin–orbit coupling in the valence edge. It is the named face's, and the interface energy is the mean of that face's and the opposite one's. The interface energy is against the bulk semiconductor and the strained contact, whose strain energy is the learned potential's, at the chemical potentials given, which are in the middle of any range that is left free, and against the pure element for any added atoms. That with no reservoir has each cell at the potentials that favour it least, of those that the two crystals allow. A relaxation has settled once its forces are under 0.12 eV/Å and the next step promises under 0.03 eV, or once they are under 0.35 eV/Å and two steps have gained under 0.03 eV.", "check_against_measurements": {"summary": "This method failed its comparison with measurements on such contacts. Against 47 published barriers of cleanly laid contacts on III–V crystals, nearly all pure metals and two on an antimony-covered face, it was 0.30 eV off (root mean square), and 0.19 eV too low on average. The difference between two contacts on one crystal was 0.22 eV off, which is worse than the 0.17 eV of predicting none, though the difference between two semiconductors under one metal did beat that. These compounds, the ordered alloys and interface energies are unchecked. So these values are this method's, and aren't known to be a real contact's.", "properties": {}}, "notes": ["with one cell, the barrier is that of the arrangement found, and another search could give a different one", "on this polar face the barrier is rough, as the potential's slope in the semiconductor's middle is followed in a straight line to the face", "every interface is clean and at 0 K; the search lets the outer 3 to 4 Å of each crystal mix, which for a reactive metal can take up most or all of the contact, as that may be only 11 Å thick", "the search is short and can miss the lowest arrangement, and the barriers have no image lowering or band bending", "the k-mesh is shifted to leave out the zone's centre, so states at a band's very edge aren't sampled; a negative barrier means that the Fermi level lies in the band, and its size is rough", "VASP supplied the band edges' small steps from the k-mesh to the true extrema, and the spin–orbit shift", "the search could add or remove outer atoms, so the element that meets the contact needn't be the one that usually ends this face", "the comparison with measurements above has no II–VI crystal; in a separate one, electron barriers on ZnS, ZnTe and CdTe were nearly 0.4 eV too low"], "caution": "Some of these results are doubtful; see the notes after them.", "electron_barrier_eV": -0.59, "hole_barrier_eV": 2.01, "hse06_band_gap_eV": 1.41, "interface_energy_J_per_m2": 1.45, "interface_energy_with_no_reservoir_J_per_m2": 2.55, "values_are": "means over the cells", "cells_without_a_result": 0, "barrier_standard_error_eV": 0.14, "barrier_standard_error_is": "from the 0.14 eV by which such a contact's cells usually scatter", "chemical_potentials_against_the_elements_eV": {"Cd": -0.76, "Se": -0.76, "Ru": -0.47, "B": -0.23}, "cells": [{"contact_face": "(001)", "contact_strains_percent": [6.2, -0.8], "area_angstrom2": 98.1, "formula": "B84Cd40Ru56Se49", "electron_barrier_eV": -0.59, "hole_barrier_eV": 2.01, "interface_energy_J_per_m2": 1.45, "rough_electron_barrier_at_the_opposite_face_eV": 0.28, "depth_of_the_deepest_atom_whose_bonding_differs_from_the_bulks_angstrom": 3.4, "k_mesh": [4, 2, 1], "largest_force_eV_per_angstrom": 0.02, "relaxation_settled": true, "thickest_mixed_layer_angstrom": 0.0, "contact_atoms": 140, "contact_atoms_over_3.6_angstrom_from_the_semiconductors": 88, "structure_from_the_learned_potential": {"lattice_angstrom": [[0.0, 7.528, 0.0], [-13.038, 0.0, 0.0], [0.164, 1.266, 39.859]], "species": ["B", "B", "B", "B", "B", "B", "B", "B", "B", "B", "B", "B", "B", "B", "B", "B", "B", "B", "B", "B", "B", "B", "B", "B", "B", "B", "B", "B", "Ru", "Ru", "Ru", "Ru", "Ru", "Ru", "Ru", "Ru", "Ru", "Ru", "Ru", "Ru", "Ru", "Ru", "Se", "Se", "Se", "Se", "Se", "Se", "Cd", "Cd", "Cd", "Cd", "Se", "Se", "Se", "Se", "Se", "Se", "Cd", "Cd", "Cd", "Cd", "Cd", "Cd", "Se", "Se", "Se", "Se", "Se", "Se", "Cd", "Cd", "Cd", "Cd", "Cd", "Cd", "Se", "Se", "Se", "Se", "Se", "Se", "Cd", "Cd", "Cd", "Cd", "Cd", "Cd", "Se", "Se", "Se", "Se", "Se", "Se", "Cd", "Cd", "Cd", "Cd", "Cd", "Cd", "Se", "Se", "Se", "Se", "Se", "Se", "Cd", "Cd", "Cd", "Cd", "Cd", "Cd", "Se", "Se", "Se", "Se", "Se", "Se", "Cd", "Cd", "Cd", "Cd", "Cd", "Cd", "Se", "Se", "Se", "Se", "Se", "Se", "Se", "Ru", "Ru", "Ru", "Ru", "Ru", "Ru", "Ru", "Ru", "Ru", "Ru", "Ru", "Ru", "Ru", "Ru", "B", "B", "B", "B", "B", "B", "B", "B", "B", "B", "B", "B", "B", "B", "B", "B", "B", "B", "B", "B", "B", "B", "B", "B", "B", "B", "B", "B", "Ru", "Ru", "Ru", "Ru", "Ru", "Ru", "Ru", "Ru", "Ru", "Ru", "Ru", "Ru", "Ru", "Ru", "B", "B", "B", "B", "B", "B", "B", "B", "B", "B", "B", "B", "B", "B", "B", "B", "B", "B", "B", "B", "B", "B", "B", "B", "B", "B", "B", "B", "Ru", "Ru", "Ru", "Ru", "Ru", "Ru", "Ru", "Ru", "Ru", "Ru", "Ru", "Ru", "Ru", "Ru"], "cartesian_positions_angstrom": [[-6.851, 1.565, -16.846], [-1.669, 6.059, -16.84], [-3.524, 0.685, -16.846], [-4.995, 6.933, -16.842], [-5.392, 2.822, -16.846], [-8.709, 3.73, -16.827], [-3.128, 4.802, -16.835], [-12.846, 3.895, -16.818], [-7.254, 4.99, -16.823], [-1.263, 2.634, -16.812], [-10.582, 5.873, -16.801], [-10.974, 1.757, -16.799], [-12.426, 0.498, -16.779], [-9.129, 7.131, -16.787], [-8.198, 2.33, -15.732], [-2.216, -0.026, -15.733], [-0.322, 5.294, -15.723], [-6.309, 0.117, -15.73], [-10.007, 4.42, -15.71], [-4.054, 2.083, -15.721], [-5.886, 4.242, -15.72], [-2.631, 3.382, -15.713], [-11.547, 3.21, -15.695], [-4.473, 5.523, -15.704], [-11.945, 6.617, -15.669], [-7.799, 6.442, -15.675], [-0.714, 1.178, -15.658], [-9.605, 1.013, -15.666], [-4.263, 0.045, -14.956], [-6.15, 2.167, -14.932], [-2.374, 5.459, -14.922], [-0.582, 3.236, -14.896], [-7.935, 4.388, -14.902], [-9.895, 6.452, -14.869], [-11.645, 1.172, -14.865], [-3.451, 2.878, -13.88], [-10.75, 3.818, -13.87], [-12.741, 5.948, -13.835], [-8.803, 1.715, -13.831], [-5.122, 4.77, -13.828], [-1.614, 0.583, -13.803], [-6.941, 7.043, -13.793], [-1.439, 2.636, -12.56], [-7.184, 4.969, -12.57], [-6.672, 1.638, -12.577], [-1.812, 6.006, -12.563], [-10.817, 5.693, -12.423], [-10.747, 1.947, -12.402], [-4.435, 7.231, -12.218], [-8.781, 7.337, -11.689], [-12.8, 0.34, -11.689], [-4.247, 3.946, -11.277], [-4.36, 7.486, -9.542], [-6.431, 3.716, -9.394], [-2.292, 3.754, -9.323], [-10.873, 3.76, -9.457], [-13.042, 0.033, -9.16], [-8.672, 7.515, -9.145], [-10.868, 6.144, -8.398], [-12.992, 2.628, -8.421], [-6.442, 6.171, -8.43], [-8.737, 2.614, -8.443], [-2.248, 6.242, -8.436], [-4.382, 2.39, -8.352], [-10.865, 6.273, -5.757], [-13.038, 2.509, -5.757], [-6.519, 6.273, -5.757], [-8.692, 2.509, -5.757], [-2.173, 6.273, -5.757], [-4.346, 2.509, -5.757], [-8.692, 7.528, -4.877], [-10.865, 3.764, -4.877], [-4.346, 7.528, -4.877], [-6.519, 3.764, -4.877], [0.0, 0.0, -4.877], [-2.173, 3.764, -4.877], [-8.692, 7.528, -2.212], [-10.865, 3.764, -2.212], [-4.346, 7.528, -2.212], [-6.519, 3.764, -2.212], [0.0, 0.0, -2.212], [-2.173, 3.764, -2.212], [-10.865, 6.273, -1.332], [-13.038, 2.509, -1.332], [-6.519, 6.273, -1.332], [-8.692, 2.509, -1.332], [-2.173, 6.273, -1.332], [-4.346, 2.509, -1.332], [-10.865, 6.273, 1.332], [-13.038, 2.509, 1.332], [-6.519, 6.273, 1.332], [-8.692, 2.509, 1.332], [-2.173, 6.273, 1.332], [-4.346, 2.509, 1.332], [-8.692, 7.528, 2.212], [-10.865, 3.764, 2.212], [-4.346, 7.528, 2.212], [-6.519, 3.764, 2.212], [0.0, 0.0, 2.212], [-2.173, 3.764, 2.212], [-8.692, 7.528, 4.877], [-10.865, 3.764, 4.877], [-4.346, 7.528, 4.877], [-6.519, 3.764, 4.877], [0.0, 0.0, 4.877], [-2.173, 3.764, 4.877], [-10.865, 6.273, 5.757], [-13.038, 2.509, 5.757], [-6.519, 6.273, 5.757], [-8.692, 2.509, 5.757], [-2.173, 6.273, 5.757], [-4.346, 2.509, 5.757], [-10.876, 6.283, 8.436], [-13.064, 2.518, 8.458], [-6.501, 6.208, 8.426], [-8.736, 2.472, 8.429], [-2.114, 6.31, 8.452], [-4.396, 2.507, 8.509], [-8.686, 7.48, 9.223], [-2.2, 3.776, 9.221], [-4.332, 7.498, 9.228], [-10.872, 3.763, 9.235], [0.01, 0.04, 9.399], [-6.579, 3.736, 9.369], [-7.756, 3.615, 11.839], [-7.772, 0.05, 11.821], [-1.999, 1.308, 11.851], [-11.75, 0.359, 11.859], [-11.409, 4.389, 11.876], [-2.37, 4.602, 11.876], [-4.563, 6.978, 11.912], [-2.378, 6.709, 13.06], [-4.139, 1.551, 13.137], [-11.572, 2.376, 13.187], [-9.712, 0.31, 13.204], [-7.815, 5.594, 13.203], [-0.377, 4.617, 13.213], [-5.794, 3.301, 13.233], [-12.45, 7.261, 14.229], [-10.687, 5.014, 14.238], [-3.102, 4.029, 14.23], [-6.952, 0.71, 14.239], [-8.734, 2.95, 14.246], [-1.302, 1.838, 14.238], [-5.046, 6.131, 14.255], [-4.838, 0.702, 14.991], [-1.497, 7.322, 14.999], [-6.671, 2.812, 15.022], [-10.795, 2.982, 15.044], [-2.962, 6.098, 15.019], [-8.587, 5.0, 15.043], [-10.399, 7.094, 15.042], [-1.058, 3.884, 15.056], [-7.082, 6.2, 15.049], [-8.984, 0.883, 15.063], [-3.368, 1.977, 15.036], [-12.309, 1.785, 15.059], [-5.205, 4.122, 15.049], [-12.701, 5.212, 15.077], [-9.904, 5.691, 16.149], [-8.017, 3.554, 16.148], [-6.172, 1.391, 16.135], [-4.31, 6.797, 16.133], [-9.479, 2.297, 16.158], [-0.174, 6.619, 16.153], [-2.029, 1.231, 16.142], [-11.758, 0.335, 16.163], [-7.63, 0.128, 16.162], [-2.426, 4.648, 16.156], [-11.352, 4.439, 16.172], [-3.877, 3.387, 16.154], [-0.576, 2.482, 16.169], [-5.76, 5.516, 16.162], [-7.832, 5.606, 16.992], [-9.696, 0.228, 16.991], [-11.546, 2.391, 16.996], [-2.234, 6.707, 16.963], [-0.374, 4.55, 16.999], [-4.098, 1.315, 16.958], [-5.959, 3.458, 16.976], [-10.616, 5.076, 18.221], [-12.473, 7.23, 18.22], [-1.295, 1.852, 18.214], [-5.027, 6.153, 18.201], [-3.157, 4.003, 18.206], [-6.895, 0.772, 18.205], [-8.756, 2.924, 18.212], [-7.094, 6.246, 19.04], [-8.96, 0.867, 19.048], [-10.818, 3.019, 19.056], [-1.504, 7.324, 19.038], [-12.681, 5.174, 19.054], [-3.369, 1.943, 19.03], [-5.23, 4.094, 19.032], [-8.552, 4.982, 19.048], [-10.413, 7.135, 19.055], [-12.272, 1.76, 19.056], [-2.959, 6.065, 19.028], [-1.1, 3.91, 19.05], [-4.825, 0.685, 19.028], [-6.689, 2.83, 19.035], [-7.62, 0.144, 20.146], [-9.479, 2.296, 20.154], [-11.344, 4.448, 20.158], [-2.032, 1.224, 20.147], [-0.169, 6.602, 20.154], [-3.894, 3.372, 20.135], [-5.756, 5.522, 20.137], [-9.887, 5.708, 20.157], [-11.75, 0.333, 20.16], [-0.574, 2.483, 20.154], [-4.296, 6.787, 20.134], [-2.436, 4.638, 20.143], [-6.163, 1.404, 20.141], [-8.023, 3.555, 20.148], [-7.818, 5.617, 20.98], [-9.684, 0.24, 20.996], [-11.546, 2.392, 20.999], [-2.239, 6.693, 20.971], [-0.374, 4.541, 20.989], [-4.099, 1.315, 20.971], [-5.957, 3.465, 20.967], [-10.614, 5.079, 22.214], [-12.463, 7.234, 22.221], [-1.277, 1.859, 22.214], [-5.028, 6.155, 22.194], [-3.155, 4.001, 22.195], [-6.906, 0.771, 22.208], [-8.764, 2.923, 22.215]]}, "structure_relaxed_in_r2scan": {"lattice_angstrom": [[0.0, 7.528, 0.0], [-13.038, 0.0, 0.0], [0.158, 1.262, 39.866]], "species": ["B", "B", "B", "B", "B", "B", "B", "B", "B", "B", "B", "B", "B", "B", "B", "B", "B", "B", "B", "B", "B", "B", "B", "B", "B", "B", "B", "B", "Ru", "Ru", "Ru", "Ru", "Ru", "Ru", "Ru", "Ru", "Ru", "Ru", "Ru", "Ru", "Ru", "Ru", "Se", "Se", "Se", "Se", "Se", "Se", "Cd", "Cd", "Cd", "Cd", "Se", "Se", "Se", "Se", "Se", "Se", "Cd", "Cd", "Cd", "Cd", "Cd", "Cd", "Se", "Se", "Se", "Se", "Se", "Se", "Cd", "Cd", "Cd", "Cd", "Cd", "Cd", "Se", "Se", "Se", "Se", "Se", "Se", "Cd", "Cd", "Cd", "Cd", "Cd", "Cd", "Se", "Se", "Se", "Se", "Se", "Se", "Cd", "Cd", "Cd", "Cd", "Cd", "Cd", "Se", "Se", "Se", "Se", "Se", "Se", "Cd", "Cd", "Cd", "Cd", "Cd", "Cd", "Se", "Se", "Se", "Se", "Se", "Se", "Cd", "Cd", "Cd", "Cd", "Cd", "Cd", "Se", "Se", "Se", "Se", "Se", "Se", "Se", "Ru", "Ru", "Ru", "Ru", "Ru", "Ru", "Ru", "Ru", "Ru", "Ru", "Ru", "Ru", "Ru", "Ru", "B", "B", "B", "B", "B", "B", "B", "B", "B", "B", "B", "B", "B", "B", "B", "B", "B", "B", "B", "B", "B", "B", "B", "B", "B", "B", "B", "B", "Ru", "Ru", "Ru", "Ru", "Ru", "Ru", "Ru", "Ru", "Ru", "Ru", "Ru", "Ru", "Ru", "Ru", "B", "B", "B", "B", "B", "B", "B", "B", "B", "B", "B", "B", "B", "B", "B", "B", "B", "B", "B", "B", "B", "B", "B", "B", "B", "B", "B", "B", "Ru", "Ru", "Ru", "Ru", "Ru", "Ru", "Ru", "Ru", "Ru", "Ru", "Ru", "Ru", "Ru", "Ru"], "cartesian_positions_angstrom": [[-6.858, 1.561, -16.892], [-1.667, 6.072, -16.89], [-3.524, 0.711, -16.887], [-5.007, 6.92, -16.882], [-5.403, 2.829, -16.872], [-8.706, 3.723, -16.854], [-3.127, 4.811, -16.872], [-12.857, 3.904, -16.85], [-7.242, 4.991, -16.863], [-1.282, 2.636, -16.858], [-10.593, 5.863, -16.846], [-10.97, 1.765, -16.844], [-12.431, 0.502, -16.825], [-9.135, 7.128, -16.828], [-8.188, 2.333, -15.77], [-2.229, -0.012, -15.788], [-0.339, 5.296, -15.769], [-6.303, 0.117, -15.785], [-10.003, 4.421, -15.749], [-4.062, 2.087, -15.748], [-5.886, 4.247, -15.736], [-2.627, 3.391, -15.744], [-11.562, 3.207, -15.749], [-4.471, 5.531, -15.734], [-11.944, 6.619, -15.721], [-7.806, 6.435, -15.727], [-0.72, 1.189, -15.714], [-9.612, 1.014, -15.709], [-4.265, 0.05, -15.029], [-6.159, 2.135, -14.963], [-2.372, 5.506, -14.956], [-0.586, 3.216, -14.945], [-7.938, 4.411, -14.95], [-9.916, 6.447, -14.918], [-11.642, 1.181, -14.916], [-3.48, 2.912, -13.935], [-10.782, 3.809, -13.934], [-12.72, 5.947, -13.912], [-8.819, 1.692, -13.901], [-5.054, 4.769, -13.86], [-1.555, 0.572, -13.885], [-7.002, 7.046, -13.886], [-1.48, 2.607, -12.626], [-7.124, 4.996, -12.619], [-6.687, 1.626, -12.59], [-1.779, 6.006, -12.589], [-10.814, 5.665, -12.472], [-10.736, 1.964, -12.461], [-4.429, 7.233, -12.272], [-8.776, 7.34, -11.743], [-12.774, 0.309, -11.755], [-4.224, 3.977, -11.284], [-4.356, 7.481, -9.545], [-6.424, 3.703, -9.363], [-2.28, 3.746, -9.294], [-10.862, 3.769, -9.419], [-13.032, 0.038, -9.195], [-8.665, 7.511, -9.174], [-10.862, 6.165, -8.411], [-12.99, 2.624, -8.433], [-6.437, 6.167, -8.442], [-8.721, 2.606, -8.455], [-2.241, 6.246, -8.456], [-4.372, 2.379, -8.361], [-10.865, 6.273, -5.757], [-13.038, 2.509, -5.757], [-6.519, 6.273, -5.757], [-8.692, 2.509, -5.757], [-2.173, 6.273, -5.757], [-4.346, 2.509, -5.757], [-8.692, 7.528, -4.877], [-10.865, 3.764, -4.877], [-4.346, 7.528, -4.877], [-6.519, 3.764, -4.877], [0.0, 0.0, -4.877], [-2.173, 3.764, -4.877], [-8.692, 7.528, -2.212], [-10.865, 3.764, -2.212], [-4.346, 7.528, -2.212], [-6.519, 3.764, -2.212], [0.0, 0.0, -2.212], [-2.173, 3.764, -2.212], [-10.865, 6.273, -1.332], [-13.038, 2.509, -1.332], [-6.519, 6.273, -1.332], [-8.692, 2.509, -1.332], [-2.173, 6.273, -1.332], [-4.346, 2.509, -1.332], [-10.865, 6.273, 1.332], [-13.038, 2.509, 1.332], [-6.519, 6.273, 1.332], [-8.692, 2.509, 1.332], [-2.173, 6.273, 1.332], [-4.346, 2.509, 1.332], [-8.692, 7.528, 2.212], [-10.865, 3.764, 2.212], [-4.346, 7.528, 2.212], [-6.519, 3.764, 2.212], [0.0, 0.0, 2.212], [-2.173, 3.764, 2.212], [-8.692, 7.528, 4.877], [-10.865, 3.764, 4.877], [-4.346, 7.528, 4.877], [-6.519, 3.764, 4.877], [0.0, 0.0, 4.877], [-2.173, 3.764, 4.877], [-10.865, 6.273, 5.757], [-13.038, 2.509, 5.757], [-6.519, 6.273, 5.757], [-8.692, 2.509, 5.757], [-2.173, 6.273, 5.757], [-4.346, 2.509, 5.757], [-10.843, 6.306, 8.417], [-13.04, 2.541, 8.446], [-6.46, 6.204, 8.419], [-8.676, 2.511, 8.412], [-2.084, 6.318, 8.427], [-4.365, 2.501, 8.472], [-8.639, 7.513, 9.183], [-2.188, 3.781, 9.239], [-4.294, 7.5, 9.264], [-10.831, 3.78, 9.219], [0.03, 0.054, 9.412], [-6.495, 3.741, 9.456], [-7.851, 3.618, 11.815], [-7.836, 0.008, 11.839], [-2.054, 1.376, 11.894], [-11.758, 0.367, 11.829], [-11.448, 4.363, 11.859], [-2.338, 4.636, 11.87], [-4.542, 6.952, 11.914], [-2.315, 6.762, 13.052], [-4.224, 1.546, 13.124], [-11.529, 2.365, 13.195], [-9.766, 0.28, 13.231], [-7.846, 5.573, 13.221], [-0.38, 4.579, 13.232], [-5.875, 3.313, 13.211], [-12.436, 7.282, 14.211], [-10.708, 4.998, 14.214], [-3.103, 4.035, 14.225], [-6.974, 0.676, 14.233], [-8.704, 2.96, 14.251], [-1.306, 1.854, 14.236], [-5.085, 6.118, 14.269], [-4.854, 0.68, 14.969], [-1.504, 7.327, 14.972], [-6.682, 2.795, 15.01], [-10.782, 2.978, 15.038], [-2.989, 6.102, 14.99], [-8.593, 4.976, 15.046], [-10.414, 7.081, 15.046], [-1.08, 3.893, 15.058], [-7.1, 6.184, 15.057], [-8.997, 0.881, 15.055], [-3.377, 1.98, 14.998], [-12.313, 1.788, 15.038], [-5.223, 4.103, 15.013], [-12.7, 5.22, 15.062], [-9.912, 5.68, 16.131], [-8.011, 3.545, 16.151], [-6.179, 1.376, 16.122], [-4.309, 6.8, 16.103], [-9.479, 2.285, 16.142], [-0.183, 6.626, 16.128], [-2.047, 1.224, 16.116], [-11.757, 0.339, 16.155], [-7.646, 0.106, 16.158], [-2.433, 4.66, 16.141], [-11.364, 4.43, 16.16], [-3.89, 3.382, 16.134], [-0.574, 2.496, 16.157], [-5.775, 5.486, 16.157], [-7.84, 5.582, 16.995], [-9.707, 0.212, 16.991], [-11.551, 2.386, 16.986], [-2.234, 6.707, 16.942], [-0.374, 4.558, 16.989], [-4.1, 1.311, 16.941], [-5.96, 3.433, 16.965], [-10.632, 5.084, 18.205], [-12.493, 7.227, 18.198], [-1.31, 1.86, 18.188], [-5.05, 6.157, 18.18], [-3.171, 4.012, 18.184], [-6.913, 0.782, 18.187], [-8.776, 2.927, 18.196], [-7.094, 6.25, 19.022], [-8.962, 0.875, 19.023], [-10.824, 3.027, 19.034], [-1.518, 7.334, 19.01], [-12.685, 5.187, 19.031], [-3.374, 1.959, 19.001], [-5.232, 4.1, 19.008], [-8.573, 4.968, 19.03], [-10.437, 7.128, 19.036], [-12.298, 1.751, 19.027], [-2.981, 6.067, 18.998], [-1.126, 3.909, 19.024], [-4.846, 0.676, 18.998], [-6.706, 2.826, 19.014], [-7.639, 0.134, 20.121], [-9.501, 2.288, 20.135], [-11.367, 4.438, 20.136], [-2.056, 1.217, 20.12], [-0.195, 6.599, 20.132], [-3.914, 3.371, 20.115], [-5.769, 5.515, 20.122], [-9.889, 5.718, 20.138], [-11.759, 0.34, 20.133], [-0.581, 2.498, 20.123], [-4.302, 6.794, 20.114], [-2.447, 4.649, 20.121], [-6.165, 1.413, 20.121], [-8.029, 3.558, 20.131], [-7.84, 5.615, 20.956], [-9.694, 0.246, 20.967], [-11.567, 2.386, 20.968], [-2.249, 6.693, 20.94], [-0.383, 4.548, 20.958], [-4.11, 1.316, 20.941], [-5.974, 3.469, 20.938], [-10.622, 5.074, 22.18], [-12.479, 7.237, 22.181], [-1.284, 1.864, 22.166], [-5.031, 6.148, 22.166], [-3.172, 4.012, 22.164], [-6.925, 0.761, 22.165], [-8.772, 2.911, 22.182]]}}], "notes_on_the_results": {"notes": ["in cell 1 the two interfaces together are rich in the semiconductor's anions, as the search could choose among a face's endings and add atoms; a real contact with fewer to draw on could have another barrier", "at electron barriers under 0.16 eV the Fermi level is inside r²SCAN's own conduction band, whose electrons may hold the barrier up", "the search could add or remove atoms at the chemical potentials given, as if from a reservoir, and the interface energy includes what that gained; had the two crystals been their only source, with pure elements left over, the same cells would give 2.55 J/m², or less if those elements reacted in turn", "the calculated gap is 0.2 to 0.4 eV narrower than the measured one"]}, "run_times": ["structure search with the learned potential PET-MAD, 5 runs (164 to 229 atoms): 786 to 1,495 s each on 16 vCPUs (AMD EPYC, Intel Xeon).", "r²SCAN relaxation in our DFT code (229 atoms): 485 s on 60 vCPUs (Intel Xeon).", "r²SCAN single point in our DFT code (229 atoms): 516 s on 60 vCPUs (AMD EPYC)."]}